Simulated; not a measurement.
{"formula": "Cs2TeO4", "space_group": "Pnma", "property": "electric field gradients and quadrupole couplings", "method": {"name": "r²SCAN", "program": "dft", "known_error": "In our tests on 74 crystals, 83 quadrupole couplings of various elements lay typically 10% from the measured ones, and within 25% four times in five, though small ones can be far off."}, "notes": ["The gradients are for atoms at rest. Vzz is the tensor's principal value of largest size. A coupling is the size of eQVzz/h, for the isotope's tabulated quadrupole moment Q (Stone, IAEA, INDC(NDS)-0833, 2021). A site's number counts its element's sites in the structure's order.", "Spin–orbit coupling is left out, which can move the gradients at and beside Te. In our tests it moved some heavy elements' by next to nothing, and Bi's in Bi₂Se₃ by over half.", "The remaining notes are on the crystal's structure and ground state.", "The gap in r²SCAN is typically 20 to 30% too narrow, by our tests."], "caution": "Some of these results are doubtful; see the notes after them.", "values": {"sites": {"Cs1": {"Vzz_1e21_V_per_m2": -4.81, "asymmetry": 0.66, "isotope": "133Cs", "quadrupole_coupling_size_MHz": 0.399, "highest_NQR_line_MHz": 0.082}, "Cs2": {"Vzz_1e21_V_per_m2": 3.19, "asymmetry": 0.62, "isotope": "133Cs", "quadrupole_coupling_size_MHz": 0.265, "highest_NQR_line_MHz": 0.054}, "Te": {"Vzz_1e21_V_per_m2": -1.34, "asymmetry": 0.97}, "O1": {"Vzz_1e21_V_per_m2": 14.3, "asymmetry": 0.01, "Vzz_axis": "towards a neighbouring Te", "isotope": "17O", "quadrupole_coupling_size_MHz": 8.84, "highest_NQR_line_MHz": 2.65}, "O2": {"Vzz_1e21_V_per_m2": 14.8, "asymmetry": 0.03, "Vzz_axis": "along a (towards a neighbouring Te)", "isotope": "17O", "quadrupole_coupling_size_MHz": 9.17, "highest_NQR_line_MHz": 2.75}, "O3": {"Vzz_1e21_V_per_m2": 14.3, "asymmetry": 0.04, "Vzz_axis": "towards a neighbouring Te", "isotope": "17O", "quadrupole_coupling_size_MHz": 8.83, "highest_NQR_line_MHz": 2.65}}}, "structure": {"cell": {"a": 8.554, "b": 6.673, "c": 11.719}, "sites": [["Cs", "4c", 0.0028, 0.25, 0.2121], ["Cs", "4c", 0.3317, 0.25, 0.9169], ["Te", "4c", 0.2799, 0.25, 0.5791], ["O", "4c", 0.1946, 0.25, 0.4361], ["O", "4c", 0.4924, 0.25, 0.5733], ["O", "8d", 0.2099, 0.0271, 0.6534]], "relaxed_in": "r²SCAN", "starting_structure": "a calculated one from the Materials Project"}, "ground_state": {"method": "r²SCAN", "program": "dft", "energy_above_hull_meV_per_atom": 0, "magnetic_order": "none"}, "notes_on_the_results": {"notes": ["By Löwdin's projections, O1's p orbital along the axis of Vzz holds 1.41 electrons, and the two across it 1.78 each on average; O2's p orbital along the axis of Vzz holds 1.40 electrons, and the two across it 1.79 each on average; O3's p orbital along the axis of Vzz holds 1.41 electrons, and the two across it 1.78 each on average. These counts move charge from anions to cations, so they compare only between sites with like neighbours, and to about 0.03 electron. In our tests such counts followed large changes of a gradient, but not always those of about 10%.", "Where the asymmetry is near 1, Vzz's sign and axis say little.", "The remaining notes are on the crystal's structure and ground state.", "Only estimates put some other structures of this formula higher, so one may still be lower. They rest partly on a stored DFT result in the DFT code's r²SCAN+rVV10, shifted by a fit to the scale of the DFT code's r²SCAN, and partly on a structure that a learned potential relaxed, and DFT didn't."]}, "run_times": {"this_property": ["r²SCAN single point with electric field gradients (28 atoms, 72 k-points): 12 s on 16 vCPUs (AMD EPYC).", "r²SCAN single point (28 atoms, 72 k-points): 23 s on 16 vCPUs (AMD EPYC).", "Together these used 9.3 vCPU-minutes."]}}